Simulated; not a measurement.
{"formula": "MgZnSe2", "space_group": "Cm", "property": "point defect", "of": {"defect": "Se on Zn's site", "site": ["Zn", "2a", 0.7483, 0, 0.2495]}, "method": {"name": "r²SCAN+rVV10 supercell at one k-point, searched from several starting structures in PBEsol, corrected for its size, and set against HSE06's band edges", "program": "VASP 6.6.1, with our DFT code for the band edges and the permittivity, and pydefect 0.10.1 for the correction", "known_error": "This sort of defect wasn't checked systematically, but donors' levels deeper than 0.1 eV were 0.4 eV from measured ones on average, and anion vacancies' 0.6 eV; formation energies were 0.5 eV off for Schottky and Frenkel pairs, nearly all in halides, and a like calculation of neutral oxygen vacancies was 0.8 eV off."}, "notes": ["Charges from +4 to −2 were calculated, in a supercell of 48 atoms whose images lie 10.8 Å apart. There, at one mean-value k-point, away from Γ, VASP relaxed 28 defect structures with PBEsol, and then, with r²SCAN+rVV10, the best at each charge that the defect held. A relaxation stops, often at its first step in the second functional, once it is predicted to gain under 4 meV more in the first or 8 meV in the second, and that gain is counted. One that runs out of steps may have up to 50 meV left. The size correction (after Kumagai and Oba) uses a static permittivity of 7.8 to 8.1 by axis. Of two sites it is on the one that is lowest at a charge of +4, by 0.01 eV in PBEsol. Its other charges were started only there, and on another site its levels may differ.", "The remaining notes are on the crystal's structure and ground state.", "The gap in r²SCAN+rVV10 is typically 20 to 30% too narrow, by our tests."], "caution": "Some of these results are doubtful; see the notes after them.", "structure": {"cell": {"a": 13.558, "b": 4.078, "c": 7.106, "beta": 99.82}, "sites": [["Mg", "2a", 0, 0, 0], ["Mg", "2a", 0.2461, 0, 0.7402], ["Zn", "2a", 0.4944, 0, 0.492], ["Zn", "2a", 0.7483, 0, 0.2495], ["Se", "2a", 0.1913, 0, 0.0683], ["Se", "2a", 0.4371, 0, 0.8005], ["Se", "2a", 0.6781, 0, 0.5452], ["Se", "2a", 0.932, 0, 0.3161]], "relaxed_in": "r²SCAN+rVV10", "starting_structure": "a calculated one from the Alexandria database"}, "values": {"host_band_gap_eV": 3.0, "stable_charges": [2, 1, 0, -2], "further_charges_may_be_stable": true, "transition_levels": [{"charges": "+2/+1", "above_valence_band_eV": 0.32, "below_conduction_band_eV": 2.68}, {"charges": "+1/0", "above_valence_band_eV": 0.84, "below_conduction_band_eV": 2.15}, {"charges": "0/-2", "above_valence_band_eV": 1.97, "below_conduction_band_eV": 1.02}], "formation_energy_with_fermi_level_at_valence_band_top_eV": {"+2": 0.73, "+1": 1.05, "0": 1.89, "-1": 3.88, "-2": 5.83}, "formation_energy_with_fermi_level_in_mid_gap_eV": 1.89, "growth_for_these_energies": {"favours_the_defect": "most", "chemical_potentials_from_elements_at_0_K_eV": {"Se": -0.07, "Zn": -1.59}, "in_equilibrium_with": ["the phases into which the crystal would decompose, in its place", "solid ZnSe from the Materials Project", "solid MgSe₂ from the Materials Project"]}, "opposite_growth": {"chemical_potentials_from_elements_at_0_K_eV": {"Se": -1.66, "Zn": 0.0}, "in_equilibrium_with": ["the phases into which the crystal would decompose, in its place", "elemental Zn", "solid MgSe from the Materials Project"], "adds_to_formation_energy_eV": 3.18}, "unpaired_electrons": {"+2": 0, "+1": 1, "0": 0, "-2": 0}, "capture_of_a_carrier": {"charge_before": -2, "captures": "hole", "zero_phonon_line_eV": 1.95, "relaxation_energy_eV": 0.43, "mean_phonon_energy_meV": 23, "huang_rhys_factor": 18.3, "classical_barrier_to_nonradiative_capture_eV": 1.34, "emission_peak_if_radiative_eV": 1.52, "emission_width_at_300_K_eV": 0.36}}, "ground_state": {"method": "r²SCAN+rVV10", "program": "our DFT code", "energy_above_hull_meV_per_atom": 26, "magnetic_order": "none"}, "notes_on_the_results": {"notes": ["Aligned by the mean electrostatic potential, HSE06's valence-band top lies 0.34 eV below r²SCAN+rVV10's, and its conduction-band bottom 0.16 eV above r²SCAN+rVV10's, whose gap is 2.49 eV with the supercell's settings. Unless it is said below, a deep level stays put while those edges move, so its depth changes by that edge's shift.", "The level (0/−2) takes more than one electron at once, but there the charge −1 lies 0.02 eV higher, so near that a negative U isn't shown.", "At a charge of +2, it has 4 Se at 2.58 Å, where Zn had 4 Se at 2.46 Å. At a charge of +1, with one unpaired electron and 85% of the atoms' spin on two Se, it has 4 Se at 2.56 to 3.04 Å, where Zn had 4 Se at 2.46 Å, and lies 0.6 Å off the site. At a charge of 0, it has 3 Se at 2.59 Å, where Zn had 4 Se at 2.46 Å (of which 1 Se is now 3.35 Å away), and lies 0.9 Å off the site. At a charge of −2, it has 2 Se at 2.45 to 2.88 Å and 2 Mg at 2.61 Å, where Zn had 4 Se at 2.46 Å (of which 2 Se are now 3.53 Å away), and lies 1.6 Å off the site, and one Se atom has moved 1.3 Å away from the defect's site.", "These energies put the crystal 26 meV per atom above its competing phases of other formulas, which is within the functional's error, so it is taken as level with them, which narrows the chemical potentials' range or fixes them.", "At a charge of −2 the defect can capture a hole from the valence-band top, which frees 1.95 eV. The atoms then move, by 4.5 amu^½ Å in mass-weighted distance, and give 0.43 eV to phonons, so the emission peaks at 1.52 eV. Of that relaxation, 0.13 eV is the correction for the cell's size, mostly for the ions' polarisation beyond it. The motion and its forces are only those within the cell. By the forces that set off that motion, the phonons' mean energy is 23 meV, and so the Huang–Rhys factor is 18. That makes the band 0.24 eV wide at half its height in the cold, and 0.36 eV at 300 K. The two states' parabolas cross 1.3 eV up, which is the classical barrier to capture without light. Any error in HSE06's gap passes into these energies. This capture is at the level (−1/−2), 1.95 eV above the valence-band top and 1.05 eV below the conduction-band bottom. That isn't among the levels above, since the state at a charge of −1 misses being stable by 0.02 eV where it comes nearest. In that state, with one unpaired electron and 56% of the atoms' spin on one Se, it has 2 Se at 2.45 to 2.76 Å and 2 Mg at 2.89 Å, where Zn had 4 Se at 2.46 Å (of which 2 Se are now 3.33 Å away), and lies 1.4 Å off the site, and one Se atom has moved 1.0 Å away from the defect's site. Stiff modes rule the phonons' mean energy, so the Huang–Rhys factor is a lower bound. In our tests in GaN, this method's emission peaks were 0.15 to 0.9 eV too low.", "With the Fermi level less than 0.08 eV below the conduction-band bottom its energy is below zero, so it would form until it had pushed the Fermi level back.", "The level (+2/+1) lies inside r²SCAN's own valence band, and would leave the gap if it moved with that edge to HSE06's. Only the nearest neighbours are listed, so longer bonds may be left out. HSE06 often makes so wide a gap too narrow, by a few tenths of an eV or, in the widest, by over 2 eV, so levels may lie further from one edge or both than is given, and one just inside the true gap may be missed. The edges' error also passes into the formation energies of charged states, and of those with a shallow or localised carrier.", "Another form of this crystal is 2 meV per atom lower, so this one may be unstable to a distortion that this supercell can't hold."]}, "run_times": {"this_property": ["Our DFT code, r²SCAN single point, 2 runs (8 atoms): 10 s (60 k-points) and 20 s (225 k-points) on 4 vCPUs (AMD EPYC).", "Our DFT code, r²SCAN single point with band energies, 3 runs (8 atoms): from 9 s (60 k-points, bands at 5 k-points) to 26 s (96 k-points, bands at 4 k-points) on 4 vCPUs, summing to 60 s.", "Our DFT code, HSE06 single point (8 atoms, 64 k-points): 33 s on 16 vCPUs (AMD EPYC).", "Our DFT code, r²SCAN DFPT Γ-point phonons, permittivity and Born charges with their ground state (8 atoms, 80 k-points, further k-points of its own for the field's response): 43 s on 16 vCPUs (AMD EPYC).", "pydefect, finite-size charge corrections, 28 runs: 2 to 3 s each on 4 vCPUs, summing to 59 s.", "Its runs, timed or not, include those on the perfect crystal, and any on an element, but not those behind its hull of competing phases."]}}